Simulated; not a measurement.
{"property": "capture of carriers at a defect's level", "host": "α-Al₂O₃", "formula": "Al2O3", "space_group": "R-3c", "defect": "C on a site of Al next to Cl on a site of O", "symbol": "C_Al–Cl_O", "level": "(+2/+1)", "method": "Every value is calculated by DFT, and not measured, in our plane-wave PAW DFT code. Each is under its method's name: the screened hybrid HSE06; DD-r²SCAN, which is r²SCAN with a share of 1/ε∞ = 0.322 of unscreened exact exchange; the middle-range hybrid HISS; or plain r²SCAN, whose gap is too narrow. The cell has 190 sites, on r²SCAN's lattice, with one mean-value k-point and smooth cutoffs centred on 510 eV (HSE06 and HISS) and 540 eV (DD-r²SCAN and r²SCAN). Each charge's start came from a search of many sites, shapes and spins in r²SCAN and HSE06, on an earlier build. HSE06 relaxed those starts. To find two states that a downhill path joins, one charge's structure is then given the other charge and relaxed. Each method relaxed both states at those spins, and followed each along the line through the minima, with closed shells kept unpolarised. Lower electronic states were searched for at both minima's structures, and not at the other points. The points take a looser SCF tolerance than the default, which moved a test's energy by under 0.2 meV. Where the carrier leaves its orbital on the defect, the difference of the two curves is extended as a straight line. Levels have Kumagai and Oba's correction (Phys. Rev. B 89, 195205), and count from that method's own band edges. The ions beyond the cell are added, as a second vibration that a point charge displaces, to the relaxation energies, Huang–Rhys factors, light, barriers and cross-sections. Cross-sections follow Alkauskas, Yan and Van de Walle (Phys. Rev. B 90, 075202), on each method's anharmonic curves. All take HSE06's electron–phonon coupling with the bands within 26 meV of the edge, uncorrected for the cell's charge, and a point charge's Sommerfeld factor at HSE06's harmonic mean mass. That analysis is by our own code. There is no spin–orbit coupling, dispersion term, vibrational entropy or narrowing of the gap by vibrations.", "lab_check": {"result": "This kind missed most of the marks that were set before it was compared with measurements. Only its levels passed. The figures are HSE06's, mostly for Si, Ge and GaN, and no gate oxide or silicon nitride was checked.", "levels": "Passed in HSE06 and DD-r²SCAN, and missed in the other two. 55 of 57 were found, and missed by 0.13 eV on average (10% of the gap), and by up to 0.67. DD-r²SCAN's missed by 0.13, HISS's by 0.18 and r²SCAN's by 0.28. Differences within a host missed by 0.14 eV, which is 90% of their mean size, though those over 0.2 eV had the right sign in 93% of pairs. The only three in oxides (Ga₂O₃ and ZnO) were all about 0.4 eV too shallow (34 to 71% of their depth). HSE06's gaps of GaN and AlN are 8% too narrow, and the other hybrids' 5 to 16% too wide. Oxides' gaps may be further off.", "relaxation_energies": "Missed. 20 were too large by 0.17 eV on average (53% of the measured mean), as an offset and not a factor, and the other hybrids' were larger still. In GaN about 0.07 eV of that comes from how the measured ones are defined. Changes within a host were good to 28%, and those over 0.1 eV had the right sign in 96% of pairs. Ten phonon energies were 37% too low, largely as they leave out the ions beyond the cell.", "light": "Missed. All 16 energies were too low, by 0.45 eV on average (17%; DD-r²SCAN's missed by 12% and HISS's by 11%) and by up to 1.3 in ZnO, though changes over 0.2 eV within a host all had the right sign. Ten widths in GaN were within 11% on average, but their order was unreliable.", "cross_sections": "Missed badly. 30 of 44 got a value. The 16 that release under three times their relaxation energy were off by a median factor of 10, and by up to 10⁵. The other 14 were off by a median factor of about 6,000, and by up to 10¹⁰ or more, nearly all too low, as were all 7 at attractive centres.", "barriers": "Missed. The cross-sections' own had a value for only 11, which missed by 0.02 eV on average, or as much as their size. Of the 16 classical barriers on the curves, 8 were under 0.1 eV, and the rest were 0.12 to 2.3 eV. So a high barrier or a small cross-section here doesn't show that the real capture is slow."}, "known_error": "A random sample, of 69 levels of 25 defects, was repeated in HSE06 in a cell about twice as large, at one k-point. In gaps over 2 eV the levels moved by 0.3% of the gap on average, the relaxation energies by 1.5% of their mean and the barriers by 5% of theirs. In narrower gaps those were 1.3%, 7% and 27%, the last mostly in a few cases. Cross-sections typically moved under twofold, but at worst by over 10⁵ (in Ge). By the later, fuller set of those repeats, about one in nine distances between the minima, and one in seven Huang–Rhys factors, moved by 10% or more. Searching 26 crossings in all coordinates changed their barriers by about 20% of their mean, and lowered 5 by over 0.1 eV. In a small cell, VASP's HSE06 repeated 172 sums of the two relaxation energies to 0.3% of their mean in the wider gaps, and to 0.5% in the narrower. In one more it ended in another electronic state, and was 55% higher. A barrier that rests on an extended curve is rough. Searching 61 defects again, with three times the random moves, found a lower state at 7 of their 183 stable charges (4%).", "definitions": "Q is the mass-weighted distance along the straight line from the higher charge's minimum (x = 0) to the lower's (x = 1). A charge's relaxation energy is its energy at the other's structure above its own minimum. Its phonon energy is from the cell's curvature along Q about that minimum, and its Huang–Rhys factor counts the phonons in its relaxation. A barrier on the curves is the least classical energy at which the two states meet, with the carrier at its band's edge. Tunnelling or a crossing off the line can make a real activation energy far lower, and a repulsive centre's field adds to it. Marcus's is (released − λ)²/4λ, for the mean relaxation energy λ, where the two are within twofold. A capture is inverted if it releases more than the final charge's relaxation energy. Light's energies are vertical ones, between the level and that band's edge. They're given where they lie in the gap and both charges keep the carrier on the defect, and don't show that it glows. A width is at half height, for a Gaussian. It takes one vibration along the line for all those in the cell, and so is narrower than they would give wherever soft and stiff ones both take part. A cross-section is for direct capture by many phonons alone, into one final structure, and is the coefficient over √(3kT/m), with the density-of-states mass. It leaves out capture through excited or hydrogen-like states, other vibrations, Auger capture and light, so a real one can be far larger. The carrier is taken to be in its band, though many oxides trap holes by themselves. A host's atom between the sites, with an empty site beside it, has sometimes just swung aside by about 1 Å, with its bonds whole. A small v is a vacancy.", "notes_with_values_in_HSE06_unless_they_name_another_method": ["Some of these results are doubtful; see the notes after them."], "band_gap_eV": {"HSE06": 8.11, "DD-r²SCAN": 10.15, "HISS": 9.45, "r²SCAN": 7.15}, "level_above_valence_band_eV": {"HSE06": 4.82, "DD-r²SCAN": 5.77, "HISS": 5.4, "r²SCAN": 3.91}, "distance_between_the_minima_u½Å": {"HSE06": 1.49, "DD-r²SCAN": 1.55, "HISS": 1.51, "r²SCAN": 1.49}, "longest_move_of_an_atom_Å": {"HSE06": 0.23, "DD-r²SCAN": 0.23, "HISS": 0.22, "r²SCAN": 0.24}, "part_of_each_relaxation_energy_from_ions_beyond_the_cell_eV": 0.39, "states": [{"charge": 2, "net_spin_μB": 0, "structure_in_HSE06": "One C lies between the sites, with 3 O at 1.28 to 1.29 Å. One Cl lies 0.32 Å from a 4-fold site of O, with 3 Al at 2.15 to 2.28 Å, 1 C at 2.60 Å and 6 O at 2.62 to 2.72 Å. One Al lies between the sites, with 6 O at 1.81 to 2.02 Å. A 6-fold site of Al is empty, 1.36 Å from the C, 1.59 Å from the Cl and 4.25 Å from the Al. A 6-fold site of Al is empty, 1.29 Å from the C, 3.75 Å from the Cl and 1.60 Å from the Al. The two empty sites are 2.65 Å apart.", "relaxation_energy_eV": {"HSE06": 2.07, "DD-r²SCAN": 2.25, "HISS": 2.2, "r²SCAN": 2.0}, "phonon_energy_meV": {"HSE06": 81, "DD-r²SCAN": 82, "HISS": 83, "r²SCAN": 81}, "Huang_Rhys_factor": {"HSE06": 24.0, "DD-r²SCAN": 26.0, "HISS": 25.0, "r²SCAN": 24.0}}, {"charge": 1, "net_spin_μB": 1, "structure_in_HSE06": "One C lies between the sites, with 3 O at 1.36 to 1.38 Å. One Cl lies 0.32 Å from a 4-fold site of O, with 3 Al at 2.14 to 2.26 Å, 1 C at 2.42 Å and 6 O at 2.65 to 2.71 Å. One Al lies between the sites, with 6 O at 1.80 to 2.06 Å. A 6-fold site of Al is empty, 1.12 Å from the C, 1.60 Å from the Cl and 4.20 Å from the Al. A 6-fold site of Al is empty, 1.53 Å from the C, 3.77 Å from the Cl and 1.55 Å from the Al. The two empty sites are 2.65 Å apart.", "relaxation_energy_eV": {"HSE06": 1.74, "DD-r²SCAN": 1.9, "HISS": 1.85, "r²SCAN": 1.72}, "phonon_energy_meV": {"HSE06": 81, "DD-r²SCAN": 82, "HISS": 82, "r²SCAN": 81}, "Huang_Rhys_factor": {"HSE06": 20.0, "DD-r²SCAN": 22.0, "HISS": 21.0, "r²SCAN": 20.0}}], "electron_capture": {"reaction": "C_Al–Cl_O(+2) + e⁻ → C_Al–Cl_O(+1)", "centre": "attractive", "energy_released_eV": {"HSE06": 3.29, "DD-r²SCAN": 4.38, "HISS": 4.05, "r²SCAN": 3.25}, "barrier_on_the_curves_eV": {"DD-r²SCAN": "not found, as the level stops moving", "HISS": "not found, as the level stops moving"}, "Marcus's_barrier_eV": {"HSE06": 0.25, "DD-r²SCAN": 0.64, "HISS": 0.5, "r²SCAN": 0.26}, "emitted_light_eV": {"HSE06": 1.56, "DD-r²SCAN": 2.49, "HISS": 2.2, "r²SCAN": 1.52}, "its_width_at_0_K_eV": {"HSE06": 0.72, "DD-r²SCAN": 0.75, "HISS": 0.75, "r²SCAN": 0.71}, "absorbed_light_that_frees_the_carrier_eV": {"HSE06": 5.36, "DD-r²SCAN": 6.63, "HISS": 6.25, "r²SCAN": 5.25}, "doubts_on_the_cross_section": "An attractive centre often captures much faster through its hydrogen-like states.", "direct_multiphonon_cross_section_at_300_K_cm²": {"HSE06": 9.3e-18, "r²SCAN": 1.2e-17}, "in_HSE06": {"coupling_eV_per_u½Å": 0.077, "coupling_taken_at": "C_Al–Cl_O(+1)", "Sommerfeld_factor_at_300_K": 20.0, "coefficient_at_300_K_cm³_per_s": 1.7e-10, "cross_section_cm²": {"150 K": 1.5e-17, "450 K": 1.1e-17}, "its_activation_energy_near_300_K_eV": 0.0}}, "hole_capture": {"reaction": "C_Al–Cl_O(+1) + h⁺ → C_Al–Cl_O(+2)", "centre": "repulsive", "energy_released_eV": {"HSE06": 4.82, "DD-r²SCAN": 5.77, "HISS": 5.4, "r²SCAN": 3.91}, "Marcus's_barrier_eV": {"HSE06": 1.12, "DD-r²SCAN": 1.65, "HISS": 1.4, "r²SCAN": 0.56}, "emitted_light_eV": {"HSE06": 2.75, "DD-r²SCAN": 3.52, "HISS": 3.2, "r²SCAN": 1.9}, "its_width_at_0_K_eV": {"HSE06": 0.94, "DD-r²SCAN": 0.99, "HISS": 0.99, "r²SCAN": 0.91}, "absorbed_light_that_frees_the_carrier_eV": {"HSE06": 6.56, "DD-r²SCAN": 7.66, "HISS": 7.25, "r²SCAN": 5.63}, "direct_multiphonon_cross_section_at_300_K_cm²": {"HSE06": "under 1e-24", "DD-r²SCAN": "under 1e-24", "HISS": "under 1e-24", "r²SCAN": 1e-21}, "in_HSE06": {"coupling_eV_per_u½Å": 0.048, "coupling_taken_at": "C_Al–Cl_O(+2)", "Sommerfeld_factor_at_300_K": 0.0013}}, "agreement_between_methods": {"the_level_lies": {"in the gap's upper half": "HSE06, DD-r²SCAN, HISS and r²SCAN"}, "the_lower_barrier_on_the_curves_is": {"the electron's": "HSE06", "the hole's": "r²SCAN"}, "the_electron's_capture_is": {"inverted": "HSE06, DD-r²SCAN, HISS and r²SCAN"}, "the_hole's_capture_is": {"inverted": "HSE06, DD-r²SCAN, HISS and r²SCAN"}, "range_of_λ_among_the_hybrids_as_percent_of_its_mean": 9}, "atoms_in_HSE06": {"orbital_that_takes_the_carrier": "By Löwdin's projections at x = 0.5 and one k-point, which can make like atoms differ, it has 58% on C1 (mostly p), 11% on O1 (mostly p), 10% on O2 (mostly p) and 10% on O3 (mostly p), and 0% on the half of the atoms that is furthest from the defect.", "bonds_and_near_distances_that_change_most_Å_from_+2_to_+1": ["Al2–O3 2.102 → 1.951", "Al5–O2 2.064 → 1.938", "O3–C1 1.287 → 1.384", "Al3–O1 2.006 → 1.911", "Al4–O1 1.982 → 1.888", "O2–C1 1.287 → 1.379"], "columns": "atom | place at x = 0, in Å from the defect's middle | move to x = 1, in Å | moments at x = 0 and 1, in μB | Bader charges likewise", "nearest_atoms": ["C1 | 0.15 0.25 -0.13 | 0.00 0.00 -0.23 | 0.00 0.54 | 2.40 1.70", "Cl1 | -0.54 -0.94 -2.33 | 0.00 0.00 -0.02 | 0.00 0.06 | -0.86 -0.87", "Al1 | 0.13 0.23 2.77 | 0.00 0.00 -0.05 | 0.00 0.00 | 2.58 2.58", "O1 | 0.78 1.36 -0.15 | 0.06 0.03 0.06 | 0.00 0.10 | -1.41 -1.45", "O2 | -1.14 0.25 -0.09 | -0.06 0.03 0.02 | 0.00 0.09 | -1.41 -1.44", "O3 | 0.80 -0.86 -0.08 | 0.00 -0.08 0.02 | 0.00 0.09 | -1.41 -1.44", "O4 | 1.81 0.14 2.10 | 0.01 -0.01 0.01 | 0.00 0.00 | -1.72 -1.72", "O5 | -0.63 1.73 2.08 | 0.00 0.01 0.01 | 0.00 0.00 | -1.72 -1.72", "O6 | -0.78 -1.18 2.09 | -0.01 -0.01 0.01 | 0.00 0.00 | -1.72 -1.72", "O7 | -1.38 0.30 4.09 | -0.01 0.00 0.00 | 0.00 0.00 | -1.74 -1.74", "O8 | 0.95 1.51 4.09 | 0.01 0.00 0.00 | 0.00 0.00 | -1.74 -1.74", "O9 | 0.83 -1.12 4.09 | 0.00 -0.01 0.00 | 0.00 0.00 | -1.74 -1.74", "O10 | 1.96 0.36 -2.37 | 0.00 0.00 -0.01 | 0.00 0.01 | -1.69 -1.69", "O11 | -0.93 1.75 -2.38 | 0.00 0.00 -0.01 | 0.00 0.01 | -1.69 -1.69", "Al2 | 0.14 -2.64 -1.00 | 0.04 0.08 0.05 | 0.00 0.01 | 2.58 2.58", "Al3 | 2.54 1.53 -1.11 | -0.07 0.00 0.03 | 0.00 0.01 | 2.59 2.59", "Al4 | 0.08 2.98 0.75 | 0.02 -0.06 -0.02 | 0.00 0.01 | 2.59 2.59", "Al5 | -2.23 1.68 -1.11 | 0.04 -0.06 0.04 | 0.00 0.01 | 2.59 2.59"]}, "curves_in_HSE06": {"columns": "x | Q in u½Å | the cell's energy in eV above its own minimum, of C_Al–Cl_O(+2) | of C_Al–Cl_O(+1). Brackets mark a point that the curve leaves out, as one charge's electrons are changing their state there or before it, and a dash one that wasn't obtained.", "points": ["-1.23 | -1.84 | 2.595 | 4.374", "-0.90 | -1.34 | 1.395 | 3.360", "-0.59 | -0.88 | 0.598 | 2.586", "-0.28 | -0.42 | 0.141 | 1.933", "0.00 | 0.00 | 0.000 | 1.340", "0.25 | 0.37 | 0.110 | 0.836", "0.50 | 0.75 | 0.434 | 0.403", "0.75 | 1.12 | 0.962 | 0.106", "1.00 | 1.49 | 1.674 | 0.000", "1.29 | 1.93 | 2.700 | 0.152", "1.58 | 2.36 | 3.880 | 0.600", "1.88 | 2.81 | 5.286 | 1.390", "2.21 | 3.31 | 6.965 | 2.580"]}, "host_crystal": {"primitive_cell_Å": ["-4.7596 0.0000 0.0000", "2.3798 -4.1219 0.0000", "-2.3798 1.3740 4.3321"], "supercell_matrix": [[-2, -3, -1], [0, 2, -1], [3, 0, -1]], "nearest_image_Å": 12.7, "means_over_directions_in_r²SCAN": {"optical_permittivity": 3.1, "static_permittivity": 10.1, "mean_longitudinal_optical_phonon_meV": 108}, "masses_of_one_band_and_valley_in_HSE06": {"electron": {"density_of_states": 0.38, "harmonic_mean": 0.38}, "hole": {"density_of_states": 2.1, "harmonic_mean": 0.9}}}, "notes_on_the_results": {"notes_with_values_in_HSE06_unless_they_name_another_method": ["In C_Al–Cl_O(+2), C has left its site.", "This C_Al–Cl_O(+1) lies 0.73 eV above the lowest that was found at that charge, and so is metastable. The level between the two charges' lowest states is at 4.10 eV from the valence band's edge.", "In C_Al–Cl_O(+1), C has left its site.", "In DD-r²SCAN and HISS the level stops moving along the line before it reaches the conduction band. An excited state, which an extended curve may follow, or other motions could still take it there, so this doesn't show that electrons are captured slowly."]}, "run_times": ["HSE06 relaxation and search for lower electronic states in our DFT code, 4 runs (190 atoms): 20 to 29 s each on one H100.", "HSE06 in our DFT code: both charges' relaxations, the points of both curves, and the searches for lower electronic states (190 atoms): 149 s on one H100.", "HSE06 relaxation of the perfect supercell, and band edges in the primitive cell, in our DFT code (190 atoms): 22 s on one H200.", "HSE06 electron–phonon couplings with the band edges in our DFT code (190 atoms): 109 s on one H100.", "DD-r²SCAN in our DFT code: both charges' relaxations, the points of both curves, and the searches for lower electronic states (190 atoms): 205 s on one H100.", "DD-r²SCAN relaxation of the perfect supercell, and band edges in the primitive cell, in our DFT code (190 atoms): 14 s on one H200.", "HISS in our DFT code: both charges' relaxations, the points of both curves, and the searches for lower electronic states (190 atoms): 197 s on one H100.", "HISS relaxation of the perfect supercell, and band edges in the primitive cell, in our DFT code (190 atoms): 28 s on one H200.", "r²SCAN in our DFT code: both charges' relaxations, the points of both curves, and the searches for lower electronic states (190 atoms): 540 s on 32 vCPUs (Intel Xeon 6975P-C).", "r²SCAN relaxation of the perfect supercell, and band edges in the primitive cell, in our DFT code (190 atoms): 12 s on 32 vCPUs (AMD EPYC)."]}